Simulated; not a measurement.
{"formula": "Pb4La2O7", "space_group": "P-1", "property": "electric field gradients and quadrupole couplings", "method": {"name": "r²SCAN+rVV10", "program": "dft", "known_error": "In our tests on 74 crystals, 83 quadrupole couplings of various elements lay typically 10% from the measured ones, and within 25% four times in five, though small ones can be far off."}, "notes": ["The gradients are for atoms at rest. Vzz is the tensor's principal value of largest size. A coupling is the size of eQVzz/h, for the isotope's tabulated quadrupole moment Q (Stone, IAEA, INDC(NDS)-0833, 2021). A site's number counts its element's sites in the structure's order.", "Spin–orbit coupling is left out, which can move the gradients at and beside Pb. In our tests it moved some heavy elements' by next to nothing, and Bi's in Bi₂Se₃ by over half.", "We haven't compared a gradient at Pb1, Pb2, Pb3 and Pb4 with measurement, so the known error doesn't cover it.", "The remaining notes are on the crystal's structure and ground state.", "The gap in r²SCAN+rVV10 is typically 20 to 30% too narrow, by our tests."], "caution": "Some of these results are doubtful; see the notes after them.", "structure": {"cell": {"a": 7.681, "b": 7.69, "c": 10.159, "alpha": 72.51, "beta": 84.32, "gamma": 62.06}, "sites": [["Pb", "2i", 0.1349, 0.0562, 0.1614], ["Pb", "2i", 0.1709, 0.5573, 0.1882], ["Pb", "2i", 0.3155, 0.3972, 0.846], ["Pb", "2i", 0.351, 0.9262, 0.8129], ["La", "2i", 0.0016, 0.2623, 0.4675], ["La", "2i", 0.4898, 0.7623, 0.4658], ["O", "2i", 0.0372, 0.3507, 0.2051], ["O", "2i", 0.1334, 0.9408, 0.3862], ["O", "2i", 0.1436, 0.2431, 0.8048], ["O", "2i", 0.1873, 0.463, 0.4138], ["O", "2i", 0.3336, 0.0221, 0.5878], ["O", "2i", 0.3522, 0.5415, 0.6286], ["O", "2i", 0.454, 0.9278, 0.2037]], "relaxed_in": "r²SCAN+rVV10", "starting_structure": "a measured one from the Crystallography Open Database"}, "values": {"sites": {"Pb1": {"Vzz_1e21_V_per_m2": -41.6, "asymmetry": 0.28}, "Pb2": {"Vzz_1e21_V_per_m2": -46.6, "asymmetry": 0.43}, "Pb3": {"Vzz_1e21_V_per_m2": -38.0, "asymmetry": 0.65}, "Pb4": {"Vzz_1e21_V_per_m2": -46.9, "asymmetry": 0.44}, "La1": {"Vzz_1e21_V_per_m2": 11.0, "asymmetry": 0.95, "Vzz_axis": "at 74° to its shortest bond (to O)", "isotope": "139La", "quadrupole_coupling_size_MHz": 54.7, "highest_NQR_line_MHz": 10.6}, "La2": {"Vzz_1e21_V_per_m2": -8.4, "asymmetry": 0.92, "Vzz_axis": "at 44° to its shortest bond (to O)", "isotope": "139La", "quadrupole_coupling_size_MHz": 41.9, "highest_NQR_line_MHz": 8.16}, "O1": {"Vzz_1e21_V_per_m2": -5.42, "asymmetry": 0.62, "isotope": "17O", "quadrupole_coupling_size_MHz": 3.35, "highest_NQR_line_MHz": 0.945}, "O2": {"Vzz_1e21_V_per_m2": 4.25, "asymmetry": 0.2, "isotope": "17O", "quadrupole_coupling_size_MHz": 2.63, "highest_NQR_line_MHz": 0.783}, "O3": {"Vzz_1e21_V_per_m2": -6.21, "asymmetry": 0.19, "isotope": "17O", "quadrupole_coupling_size_MHz": 3.84, "highest_NQR_line_MHz": 1.14}, "O4": {"Vzz_1e21_V_per_m2": 5.25, "asymmetry": 0.35, "isotope": "17O", "quadrupole_coupling_size_MHz": 3.25, "highest_NQR_line_MHz": 0.953}, "O5": {"Vzz_1e21_V_per_m2": 5.2, "asymmetry": 0.26, "isotope": "17O", "quadrupole_coupling_size_MHz": 3.22, "highest_NQR_line_MHz": 0.952}, "O6": {"Vzz_1e21_V_per_m2": 5.18, "asymmetry": 0.09, "isotope": "17O", "quadrupole_coupling_size_MHz": 3.21, "highest_NQR_line_MHz": 0.961}, "O7": {"Vzz_1e21_V_per_m2": -5.39, "asymmetry": 0.55, "isotope": "17O", "quadrupole_coupling_size_MHz": 3.34, "highest_NQR_line_MHz": 0.952}}}, "ground_state": {"method": "r²SCAN+rVV10", "program": "dft", "energy_above_hull_meV_per_atom": 0, "magnetic_order": "none"}, "notes_on_the_results": {"notes": ["Where the asymmetry is near 1, Vzz's sign and axis say little."]}, "run_times": {"this_property": ["r²SCAN+rVV10 single point with electric field gradients (26 atoms, 90 k-points): 27 s on 16 vCPUs (AMD EPYC)."]}}